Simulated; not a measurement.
{"title": "A matched pair for the selective deposition of HfO₂: Hf(NMe₂)₄, with no inhibitor, on O-covered W and on HfO₂", "precursor": "Hf(NMe₂)₄ [tetrakis(dimethylamido)hafnium]", "series": ["Selective deposition: Hf(NMe₂)₄ [tetrakis(dimethylamido)hafnium], with no inhibitor, on two surfaces. The first is each member in turn, and the second is amorphous HfO₂ with 6.7 OH per nm²"], "method": "Plane-wave PAW DFT, on periodic slabs. Learned potentials quenched any glass and proposed the poses and paths, and r²SCAN+rVV10 refined the lowest, so it gives the structures, bond lengths and charges. The other functionals' energies are single points on those structures, with hybrids only where the slab has a gap. A lower pose or path may exist, and only a few sorts of first reaction were searched.", "known_errors": "Such calculations failed our test of whether they predict a measured selectivity. A kinetic rule, which we fixed beforehand, turned their energies into a call of growth on one surface, on the other, or with no selectivity. It was right for 22 of 50 published cases (44%), where always saying “no selectivity” is right for 25. Of the 25 selective cases it got 6 and had 3 backwards, and it called 9 of the other 25 selective. Where all the functionals agreed it was right for 19 of 38. On 24 further cases it got 11, as does that same guess. This tests the slabs, the energies and that rule together, and says nothing of any one energy's accuracy. The simpler comparisons of rates that are given here weren't tested themselves, and neither they nor the methods' agreement should be read as a forecast of whether or where a film grows. Each surface is one small, ideal patch, which is taken to stay as it is. A rate is that of the most reactive site that was found, however scarce, so a face with few such sites can seem as reactive as one with many. Steps, grain boundaries, dirt, later reactions, the precursor's decomposition in the gas and the growth of nuclei are left out, so a ratio of first steps' rates isn't a film's selectivity. This method's transition states missed our check against measurements: r²SCAN+rVV10 put 18 of 19, mostly of small molecules on silicon and metals, lower against the gas than experiments do, and was off by 0.38 eV on average (76% of their mean size, or 3.7 decades in a rate at 250 °C), and rev-vdW-DF2 by 0.30 eV (59%). A second check judged r²SCAN+rVV10's mean errors by pass marks that we fixed beforehand. Its measurements are mostly of small molecules, and its desorptions mostly of weakly bound ones, near 200 K. The 55 free-energy barriers to desorption from metals were 22% off, mostly too high, which passes, but is no better than guessing one value for all (rev-vdW-DF2 was 30% off, mostly too low, and misses). Without Au and Ag r²SCAN+rVV10's error is 32%, which would miss. The 31 on bare oxides and graphite were 18% off, which passes (rev-vdW-DF2 was 29% off, and misses). The 20 prefactors of desorption were 1.5 decades off, mostly too high, which only just passes, but is no better than guessing one value for all. The 16 free-energy barriers to a first reaction on metals were 26% off, mostly too low, which misses (rev-vdW-DF2 was 26% off, mostly too low, and misses). The 14 free-energy barriers to a layer's decomposition on metals were 51% off, mostly too high, which misses, and is no better than guessing one value for all (rev-vdW-DF2 was 50% off, and misses). The worst was four times too high, in a perfect layer that left its fragments no free site, and 3 more layers gave no value. The 10 chances that a precursor reacts at a collision were 4.2 decades off, too high in 8, which misses, and is no better than guessing one value for all (rev-vdW-DF2 was 4.0 decades off, too high in 8, and misses). About half of those references are our estimates from the dose that saturates a face, whereas the calculation is for its best site. The 12 chances that H₂ or CH₄ reacts at a collision with a metal were 1.6 decades off, too high in 12, which passes (rev-vdW-DF2 was 1.0 decades off, too high in 10, and passes). The 43 full layers' densities were 27% off, which misses. On metals the outcome was right for 42 of 43 molecules that react on heating, and 18 of 27 that leave whole, which misses. Another 5 of its slowest cases hadn't ended. No rate was checked for a precursor of Mo, Ru or Hf, on a native oxide, or for any precursor on a layer.", "definitions": "Energies are electronic ones, in eV, with no zero-point term. A binding energy, a top and a reaction energy count from the surface and the molecule apart, and are negative where they lie lower. A reaction's top is its highest saddle, or what stands in for one, and its products may lie higher still. Its barrier is that top above the whole molecule's bound state, as it's given. No barrier was searched between that state and the gas or a path's start, so the desorption barrier is taken as the binding's size. A reaction's values are those of the site where its path was followed, and its product may lie lower at another. A table of the fastest reaction's rates takes each method's own fastest at each temperature. A star marks what is bound to the surface, and ·H a molecule or ligand that has taken up a hydrogen.", "rates": {"about": "Rates are by transition-state theory, from each named method's energies on r²SCAN+rVV10's structures, with a value for each temperature. The spread is the range of the methods' logarithms. rev-vdW-DF2 and optB88-vdW are close kin, so their agreement shows little. Gases are ideal, with their translation, rigid rotation, symmetry number and spin. Calculated vibrations are r²SCAN+rVV10's harmonic ones, of the whole molecule and of the surface's light atoms that it engages. A small imaginary one counts as real, and any under 50 cm⁻¹ is raised to that. Estimated vibrations come from a rule of ours, which turns a gas's rigid motions into soft vibrations and is fitted to calculated ones, so their prefactors are only typical ones. On 919 calculated states, most of them outside that fit, it misses the free energy's thermal part by 12% on average (about 13-fold in a rate at 280 °C), and by far more with bulky ligands, so it's shifted to match a like calculated state where there is one. Every site is taken to cover 0.2 nm², to match the calculated one, to ignore its neighbours and to trap each molecule that strikes it while it's empty. Desorption follows from that by detailed balance. “At once” marks a constant over kT/h, about 10¹³ s⁻¹, where this theory fails and no spread is given. A reaction's rate is how fast an unreacted site is converted for good, if that were its only reaction. A product can fall back until its by-product leaves, or until a further step uses it up, which is assumed to take a second. Only the time that a site spends unreacted is counted, so a rate can exceed that step's. A reaction with no barrier, whose product lies below the bound molecule, is taken straight from the gas, with no wait as that molecule, so its rate is an upper limit. An H atom that splits off an arriving molecule on a metal is assumed not to return. The rate includes the wait for a molecule, so it can't exceed the collisions, and methods that all reach that limit may still differ on the barrier. Tunnelling, other conformers and a weakly bound molecule's free gliding are left out, so the spread isn't the whole error. These are single steps on an ideal face, and not rates of growth.", "celsius": [150, 250, 350], "pressures_Pa": {"precursor": 10}}, "surfaces": {"O-covered W": {"is": "W(110), with half a layer of O in threefold hollows (2×1)", "work_function_eV": {"r²SCAN+rVV10": 5.13}}, "HfO₂": {"is": "amorphous HfO₂ with 6.7 OH per nm²", "note": "This is one patch of 1.2 nm² of one glass, whose sites differ from each other and from other patches'.", "slab's_band_edges_from_the_vacuum_eV": {"r²SCAN+rVV10": {"highest_filled": -5.69, "lowest_empty": -1.4}, "HSE06-D3(BJ)": {"highest_filled": -6.39, "lowest_empty": -1.07}}}}, "precursor_on_the_clean_surfaces": {"O-covered W": {"cell": "1.13 nm², 72 atoms before the gas, 3×3 k-points and 540 eV", "doubts": ["Some of these results are doubtful; see the notes after them."], "whole_molecule": {"held_by": "2 bonds between its Hf and the face's O, 3 bonds between its N and the face's W and 2 bonds between its Hf and the face's W", "shortest_distances_Å": {"its Hf to the face's O": 2.2, "its N to the face's W": 2.3, "its Hf to the face's W": 3.13}, "its_most_stretched_bond": "Hf–N, by 21%", "bader_charge_of_the_bound_molecule_e": 0.28, "binding_energy_eV": {"r²SCAN+rVV10": -3.06, "rev-vdW-DF2": -2.46, "optB88-vdW": -2.71, "spread": "0.60 eV (20%)"}, "vibrations": "calculated", "desorption": {"log10_rate_constant_per_second": {"r²SCAN+rVV10": [-10.5, -3.9, 0.6], "rev-vdW-DF2": [-3.4, 1.8, 5.4], "optB88-vdW": [-6.4, -0.6, 3.4], "spread": [7.1, 5.7, 4.8]}}}, "fastest_reaction_by_r²SCAN+rVV10_at_250_C": {"equation": "Hf(NMe₂)₄ → Hf(NMe₂)₃* + NMe₂*", "doubts": ["Some of these results are doubtful; see the notes after them."], "sort": "scission of its Hf–NMe₂ bond", "bader_charge_of_the_gas's_atoms_at_its_end_e": 0.27, "reaction_energy_eV": {"r²SCAN+rVV10": -3.28, "rev-vdW-DF2": -2.67, "optB88-vdW": -2.83, "spread": "0.61 eV (19%)"}, "vibrations": "calculated", "notes_on_the_results": {"doubts": ["No barrier was found on the path to its product, so its rate is an upper limit."]}}, "log10_rate_of_the_fastest_reaction_per_site_per_second": {"r²SCAN+rVV10": [4.1, 4.1, 4.0], "rev-vdW-DF2": [4.1, 4.1, 4.0], "optB88-vdW": [4.1, 4.1, 4.0], "spread": [0.0, 0.0, 0.0]}, "other_reactions": [{"equation": "Hf(NMe₂)₄ → C₈H₂₃HfN₄* + H*, by C–H scission, on the face's metal atoms", "r²SCAN+rVV10": {"reaction_energy_eV": -2.67}}], "notes_on_the_results": {"doubts": ["The bound molecule has a bond far longer than in the gas (Hf–N, by 21%), so it's only loosely called whole."]}}, "HfO₂": {"cell": "1.19 nm², 105 atoms before the gas, 1×1 k-points and 540 eV", "doubts": ["Some of these results are doubtful; see the notes after them."], "whole_molecule": {"held_by": "1 bond between its Hf and the face's O, 1 bond between its N and the face's Hf and 1 hydrogen bond between its N and the face's H", "shortest_distances_Å": {"its Hf to the face's O": 2.13, "its N to the face's Hf": 2.33, "its N to the face's H": 1.88}, "its_most_stretched_bond": "Hf–N, by 11%", "bader_charge_of_the_bound_molecule_e": 0.07, "binding_energy_eV": {"r²SCAN+rVV10": -2.19, "rev-vdW-DF2": -1.83, "optB88-vdW": -2.14, "HSE06-D3(BJ)": -2.18, "ωB97M-V": -2.24, "spread": "0.41 eV (19%)"}, "vibrations": "calculated", "desorption": {"log10_rate_constant_per_second": {"r²SCAN+rVV10": [-2.5, 2.2, 5.5], "rev-vdW-DF2": [1.7, 5.7, 8.3], "optB88-vdW": [-1.9, 2.7, 5.9], "HSE06-D3(BJ)": [-2.4, 2.3, 5.5], "ωB97M-V": [-3.2, 1.7, 5.0], "spread": [4.9, 4.0, 3.3]}}}, "fastest_reaction_by_r²SCAN+rVV10_at_250_C": {"equation": "O–H* + Hf(NMe₂)₄ → O–Hf(NMe₂)₃* + HNMe₂", "doubts": ["Some of these results are doubtful; see the notes after them."], "sort": "exchange of its NMe₂ with the face's O–H", "lengths_at_its_top_Å": {"O–H, parting": 1.1, "H–N, forming": 1.5, "Hf–O, forming": 2.56}, "barrier_eV": {"r²SCAN+rVV10": 0.13, "rev-vdW-DF2": 0.16, "optB88-vdW": 0.12, "HSE06-D3(BJ)": 0.13, "ωB97M-V": 0.11, "spread": "0.05 eV (38%)"}, "desorption_barrier_of_the_by_product_eV": {"r²SCAN+rVV10": 1.08, "rev-vdW-DF2": 0.94, "optB88-vdW": 1.08, "HSE06-D3(BJ)": 0.92, "ωB97M-V": 1.17, "spread": "0.25 eV (23%)"}, "vibrations": "calculated and estimated", "notes_on_the_results": {"doubts": ["Another proposed path, which might be lower, came to nothing in DFT."]}}, "log10_rate_of_the_fastest_reaction_per_site_per_second": {"r²SCAN+rVV10": [4.1, 4.1, 4.0], "rev-vdW-DF2": [4.1, 4.1, 3.9], "optB88-vdW": [4.1, 4.1, 4.0], "HSE06-D3(BJ)": [4.1, 4.1, 4.0], "ωB97M-V": [4.1, 4.1, 4.0], "spread": [0.0, 0.0, 0.1]}, "other_reactions": [{"equation": "Hf(NMe₂)₄ → HfC₈H₂₄N₄(H)*, with what it took from the face in brackets", "no_result": "DFT followed it, but its top, its product or its rate was unsound, so its values are left out. As calculated it wasn't clearly faster than those that are given, though it might be."}, {"equation": "Hf(NMe₂)₄ → Hf(NMe₂)₃* + NMe₂*", "no_result": "DFT followed it, but its top, its product or its rate was unsound, so its values are left out. As calculated it wasn't clearly faster than those that are given, though it might be."}], "notes_on_the_results": {"doubts": ["The face has rearranged under the bound molecule, in that 1 of its Hf–O bonds parted. The binding includes that, and no barrier to it was searched for."]}}}, "comparison": {"about": "These are calculated steps on ideal slabs, and no forecast of whether or where a film grows, even where the methods agree. A rule that we built on such steps called 22 of 50 published cases of selective deposition rightly (44%), where always saying “no selectivity” gets 25. What follows comes from the same states as the rates above. The precursor's uptake is how often an empty site gains it for at least a second. Where the bound molecule stays that long, every collision is assumed to count, less any that a calculated saddle before that state turns back. Otherwise it's the collisions times the chance of its likeliest reaction that leaves its central atom there. It has a range where a product can fall back or carry that atom off, or where the whole molecule, if it ignored its neighbours, would fill most sites but leaves within a second, as the further step that uses that state up takes a second or no time. Where r²SCAN+rVV10 has a by-product leave within that second, its calculated exit is the further step, and gives no range.", "log10_of_the_precursor's_uptake_on_O-covered W_over_that_on_HfO₂": {"r²SCAN+rVV10": [0.0, 0.0, 0.0], "rev-vdW-DF2": [0.0, 0.0, 0.2], "optB88-vdW": [0.0, 0.0, 0.0], "spread": [0.0, 0.0, 0.2]}, "at_250_C": "By r²SCAN+rVV10, on O-covered W the precursor binds by 3.1 eV and stays, and is assumed to be taken up at every collision, which is an upper limit, as any barrier on its way in is left out. On O-covered W its bound state already has a bond far longer than in the gas, and so is partly reacted. On HfO₂ the precursor is taken up by reacting (O–H* + Hf(NMe₂)₄ → O–Hf(NMe₂)₃* + HNMe₂), at about 10^4 s⁻¹. Its calculated uptake is within tenfold on the two by all 3 methods. It's over 1 s⁻¹ on both by all 3 methods."}, "run_times": {"about": "Measured hours of all the calculations that this pair draws on, most of which other records share. A card is a GPU.", "programs": ["dft", "dft", "PET-MAD-S 1.6.0", "simple-dftd3 1.7"], "r²SCAN+rVV10": {"core_hours": 499.85}, "rev-vdW-DF2": {"core_hours": 24.33}, "optB88-vdW": {"core_hours": 41.35}, "HSE06-D3(BJ)": {"core_hours": 3.02, "card_hours": 0.06}, "ωB97M-V": {"core_hours": 8.68, "card_hours": 0.14}, "searches, and other runs": {"core_hours": 139.73, "card_hours": 0.11}}}